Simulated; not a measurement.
{"title": "A matched pair for the selective deposition of Ru: Ru(EtCp)₂, with SiMe₃(NHSiMe₃) as the inhibitor, on Cu(111) and on SiOCH", "precursor": "Ru(EtCp)₂ [bis(ethylcyclopentadienyl)ruthenium]", "inhibitor": "SiMe₃(NHSiMe₃) [hexamethyldisilazane]", "co-reactant": "H₂ [hydrogen]", "series": ["Selective deposition: Ru(EtCp)₂ [bis(ethylcyclopentadienyl)ruthenium], after each inhibitor, on two surfaces. The first is bare Cu(111), and the second is methylated amorphous SiO₂ (a model of SiOCH), with 2.8 Si–CH₃ and 1.4 OH per nm²"], "method": "Plane-wave PAW DFT, on periodic slabs. Learned potentials quenched any glass and proposed the poses and paths, and r²SCAN+rVV10 refined the lowest, so it gives the structures, bond lengths and charges. The other functionals' energies are single points on those structures, with hybrids only where the slab has a gap. A lower pose or path may exist, and only a few sorts of first reaction were searched. On a layer those were up to three sorts at what is left of the surface, and one attack on the inhibitor.", "known_errors": "Such calculations failed our test of whether they predict a measured selectivity. A kinetic rule, which we fixed beforehand, turned their energies into a call of growth on one surface, on the other, or with no selectivity. It was right for 22 of 50 published cases (44%), where always saying “no selectivity” is right for 25. Of the 25 selective cases it got 6 and had 3 backwards, and it called 9 of the other 25 selective. Where all the functionals agreed it was right for 19 of 38. On 24 further cases it got 11, as does that same guess. This tests the slabs, the energies and that rule together, and says nothing of any one energy's accuracy. The simpler comparisons of rates that are given here weren't tested themselves, and neither they nor the methods' agreement should be read as a forecast of whether or where a film grows. Each surface is one small, ideal patch, which is taken to stay as it is. A rate is that of the most reactive site that was found, however scarce, so a face with few such sites can seem as reactive as one with many. Steps, grain boundaries, dirt, later reactions, the precursor's decomposition in the gas and the growth of nuclei are left out, so a ratio of first steps' rates isn't a film's selectivity. This method's transition states missed our check against measurements: r²SCAN+rVV10 put 18 of 19, mostly of small molecules on silicon and metals, lower against the gas than experiments do, and was off by 0.38 eV on average (76% of their mean size, or 3.7 decades in a rate at 250 °C), and rev-vdW-DF2 by 0.30 eV (59%). A second check judged r²SCAN+rVV10's mean errors by pass marks that we fixed beforehand. Its measurements are mostly of small molecules, and its desorptions mostly of weakly bound ones, near 200 K. The 55 free-energy barriers to desorption from metals were 22% off, mostly too high, which passes, but is no better than guessing one value for all (rev-vdW-DF2 was 30% off, mostly too low, and misses). Without Au and Ag r²SCAN+rVV10's error is 32%, which would miss. The 31 on bare oxides and graphite were 18% off, which passes (rev-vdW-DF2 was 29% off, and misses). The 20 prefactors of desorption were 1.5 decades off, mostly too high, which only just passes, but is no better than guessing one value for all. The 16 free-energy barriers to a first reaction on metals were 26% off, mostly too low, which misses (rev-vdW-DF2 was 26% off, mostly too low, and misses). The 14 free-energy barriers to a layer's decomposition on metals were 51% off, mostly too high, which misses, and is no better than guessing one value for all (rev-vdW-DF2 was 50% off, and misses). The worst was four times too high, in a perfect layer that left its fragments no free site, and 3 more layers gave no value. The 10 chances that a precursor reacts at a collision were 4.2 decades off, too high in 8, which misses, and is no better than guessing one value for all (rev-vdW-DF2 was 4.0 decades off, too high in 8, and misses). About half of those references are our estimates from the dose that saturates a face, whereas the calculation is for its best site. The 12 chances that H₂ or CH₄ reacts at a collision with a metal were 1.6 decades off, too high in 12, which passes (rev-vdW-DF2 was 1.0 decades off, too high in 10, and passes). The 43 full layers' densities were 27% off, which misses. On metals the outcome was right for 42 of 43 molecules that react on heating, and 18 of 27 that leave whole, which misses. Another 5 of its slowest cases hadn't ended. No rate was checked for a precursor of Mo, Ru or Hf, on a native oxide, or for any precursor on a layer. The SiOCH slab may not be in its lowest form. ", "definitions": "Energies are electronic ones, in eV, with no zero-point term. A binding energy, a top and a reaction energy count from the surface and the molecule apart, and are negative where they lie lower. A reaction's top is its highest saddle, or what stands in for one, and its products may lie higher still. Its barrier is that top above the whole molecule's bound state, as it's given. No barrier was searched between that state and the gas or a path's start, so the desorption barrier is taken as the binding's size. A reaction's values are those of the site where its path was followed, and its product may lie lower at another. A table of the fastest reaction's rates takes each method's own fastest at each temperature. But on a layer each reaction's way in from the gas was followed too, and gives the top where it's the harder step. A layer's loss counts from the intact layer, with any co-reactant apart. It's that of one of the better-held molecules, so a weaker one may go sooner, and the last ones later. A method that has no value for it is given r²SCAN+rVV10's in the fates. Those and the uptakes are a freshly dosed layer's, before any co-reactant. A star marks what is bound to the surface, and ·H a molecule or ligand that has taken up a hydrogen.", "rates": {"about": "Rates are by transition-state theory, from each named method's energies on r²SCAN+rVV10's structures, with a value for each temperature. The spread is the range of the methods' logarithms. rev-vdW-DF2 and optB88-vdW are close kin, so their agreement shows little. Gases are ideal, with their translation, rigid rotation, symmetry number and spin. Calculated vibrations are r²SCAN+rVV10's harmonic ones, of the whole molecule and of the surface's light atoms that it engages. A small imaginary one counts as real, and any under 50 cm⁻¹ is raised to that. Estimated vibrations come from a rule of ours, which turns a gas's rigid motions into soft vibrations and is fitted to calculated ones, so their prefactors are only typical ones. On 919 calculated states, most of them outside that fit, it misses the free energy's thermal part by 12% on average (about 13-fold in a rate at 280 °C), and by far more with bulky ligands, so it's shifted to match a like calculated state where there is one. For a bulky precursor that is bonded or reacting on an insulator's layer, that shift instead comes from fits of ours to how tightly its structure is held, made on about 4,000 calculated states. With each face left out in turn, they miss those states' thermal part by 5% on average (about threefold in a rate at 250 °C). They're less sure in the most crowded states, and at a top that is no saddle. Every site is taken to cover 0.2 nm², to match the calculated one, to ignore its neighbours and to trap each molecule that strikes it while it's empty. Desorption follows from that by detailed balance. “At once” marks a constant over kT/h, about 10¹³ s⁻¹, where this theory fails and no spread is given. A reaction's rate is how fast an unreacted site is converted for good, if that were its only reaction. A product can fall back until its by-product leaves, or until a further step uses it up, which is assumed to take a second. Only the time that a site spends unreacted is counted, so a rate can exceed that step's. A layer's group that leaves as a molecule counts as lost only once it's in the gas. An H atom that splits off an arriving molecule on a metal is assumed not to return. The rate includes the wait for a molecule, so it can't exceed the collisions, and methods that all reach that limit may still differ on the barrier. Tunnelling, other conformers and a weakly bound molecule's free gliding are left out, so the spread isn't the whole error. These are single steps on an ideal face, and not rates of growth.", "celsius": [150, 250, 350], "pressures_Pa": {"precursor": 10, "inhibitor": 100, "co-reactant": 100}}, "surfaces": {"Cu(111)": {"is": "bare Cu(111)", "work_function_eV": {"r²SCAN+rVV10": 4.93}}, "SiOCH": {"is": "methylated amorphous SiO₂ (a model of SiOCH), with 2.8 Si–CH₃ and 1.4 OH per nm²", "note": "This is one patch of 1.5 nm² of one glass, whose sites differ from each other and from other patches'. It has strained small rings, and hollows about 5 Å deep. Its methyls are all on top, where a real low-k film also has them inside, and often pores.", "slab's_band_edges_from_the_vacuum_eV": {"r²SCAN+rVV10": {"highest_filled": -7.73, "lowest_empty": -1.43}, "HSE06-D3(BJ)": {"highest_filled": -8.57, "lowest_empty": -1.24}}}}, "precursor_on_the_clean_surfaces": {"Cu(111)": {"cell": "0.88 nm², 64 atoms before the gas, 4×4 k-points and 510 eV", "whole_molecule": {"held_by": "no bond or hydrogen bond, going by distances", "shortest_distances_Å": {"its H to the face's Cu": 2.29}, "bader_charge_of_the_bound_molecule_e": -0.06, "binding_energy_eV": {"r²SCAN+rVV10": -1.11, "rev-vdW-DF2": -0.88, "optB88-vdW": -1.16, "spread": "0.28 eV (25%)"}, "vibrations": "calculated", "desorption": {"log10_prefactor_per_second_at_250_C": 16.8, "log10_rate_constant_per_second": {"r²SCAN+rVV10": [4.1, 6.6, 8.2], "rev-vdW-DF2": [6.8, 8.8, 10.0], "optB88-vdW": [3.6, 6.1, 7.8], "spread": [3.2, 2.7, 2.2]}}}, "fastest_reaction_by_r²SCAN+rVV10_at_250_C": {"equation": "Ru(EtCp)₂ → C₁₄H₁₇Ru* + H*, by C–H scission", "doubts": ["Some of these results are doubtful; see the notes after them."], "sort": "scission of one of its C–H bonds", "lengths_at_its_top_Å": {"C–H, parting": 1.61}, "bader_charge_of_the_gas's_atoms_at_its_end_e": -0.65, "barrier_eV": {"r²SCAN+rVV10": 1.07, "rev-vdW-DF2": 1.22, "optB88-vdW": 1.33, "spread": "0.26 eV (24%)"}, "top_eV": {"r²SCAN+rVV10": -0.04, "rev-vdW-DF2": 0.34, "optB88-vdW": 0.17, "spread": "0.38 eV"}, "reaction_energy_eV": {"r²SCAN+rVV10": -1.02, "rev-vdW-DF2": -0.47, "optB88-vdW": -0.62, "spread": "0.55 eV (54%)"}, "vibrations": "calculated and estimated", "log10_prefactor_per_second_at_250_C": 12.4, "notes_on_the_results": {"doubts": ["By r²SCAN+rVV10 at 250 °C its H could return within a second, so its rate holds only if that H is carried off.", "On its path the molecule comes near its periodic image, so the values include that contact."]}}, "log10_rate_of_the_fastest_reaction_per_site_per_second": {"r²SCAN+rVV10": [1.4, 1.3, 1.0], "rev-vdW-DF2": [-2.8, -2.4, -2.1], "optB88-vdW": [-1.5, -0.8, -0.7], "spread": [4.2, 3.7, 3.1]}, "other_reactions": [{"equation": "Ru(EtCp)₂ → Ru(EtCp)* + EtCp*", "doubts": ["Its top is the highest structure on the lowest way through all that DFT's search calculated, and may be no true saddle.", "Some of these results are doubtful; see the notes after them."], "r²SCAN+rVV10": {"reaction_energy_eV": -0.8}, "notes_on_the_results": {"doubts": ["At 250 °C its product mostly falls back.", "On its path the molecule comes near its periodic image, so the values include that contact."]}}]}, "SiOCH": {"cell": "1.45 nm², 109 atoms before the gas, 1×1 k-points and 540 eV", "whole_molecule": {"held_by": "no bond or hydrogen bond, going by distances", "shortest_distances_Å": {"its C to the face's H": 2.1}, "bader_charge_of_the_bound_molecule_e": 0.03, "binding_energy_eV": {"r²SCAN+rVV10": -0.84, "rev-vdW-DF2": -0.77, "optB88-vdW": -1.1, "HSE06-D3(BJ)": -0.97, "ωB97M-V": -0.9, "spread": "0.33 eV (39%)"}, "vibrations": "calculated", "desorption": {"log10_prefactor_per_second_at_250_C": 17.3, "log10_rate_constant_per_second": {"r²SCAN+rVV10": [8.6, 10.3, 11.4], "rev-vdW-DF2": [9.3, 10.9, 11.9], "optB88-vdW": [5.5, 7.8, 9.3], "HSE06-D3(BJ)": [7.0, 9.0, 10.3], "ωB97M-V": [7.8, 9.6, 10.8], "spread": [3.8, 3.1, 2.6]}}}, "fastest_reaction_by_r²SCAN+rVV10_at_250_C": {"equation": "O–H* + Ru(EtCp)₂ → O–Ru(EtCp)* + EtCpH", "doubts": ["Some of these results are doubtful; see the notes after them."], "sort": "exchange of its EtCp with the face's O–H", "lengths_at_its_top_Å": {"O–H, parting": 1.24, "H–C, forming": 1.35, "Ru–O, forming": 2.17}, "barrier_eV": {"r²SCAN+rVV10": 2.02, "rev-vdW-DF2": 1.98, "optB88-vdW": 1.91, "HSE06-D3(BJ)": 2.21, "ωB97M-V": 2.35, "spread": "0.44 eV (22%)"}, "top_eV": {"r²SCAN+rVV10": 1.18, "rev-vdW-DF2": 1.2, "optB88-vdW": 0.81, "HSE06-D3(BJ)": 1.24, "ωB97M-V": 1.44, "spread": "0.63 eV (53%)"}, "reaction_energy_with_the_by_product_in_the_gas_eV": {"r²SCAN+rVV10": 1.98, "rev-vdW-DF2": 1.89, "optB88-vdW": 1.57, "HSE06-D3(BJ)": 1.96, "ωB97M-V": 2.02, "spread": "0.45 eV (23%)"}, "desorption_barrier_of_the_by_product_eV": {"r²SCAN+rVV10": 1.73, "rev-vdW-DF2": 1.62, "optB88-vdW": 1.71, "HSE06-D3(BJ)": 1.57, "ωB97M-V": 1.57, "spread": "0.16 eV (9%)"}, "vibrations": "calculated", "log10_prefactor_per_second_at_250_C": 12.2, "notes_on_the_results": {"doubts": ["A stretch of its way has no located saddle, and a higher one may lie there."]}}, "log10_rate_of_the_fastest_reaction_per_site_per_second": {"r²SCAN+rVV10": [-18.6, -14.5, -11.5], "rev-vdW-DF2": [-17.8, -13.6, -10.9], "optB88-vdW": [-13.9, -10.6, -8.3], "HSE06-D3(BJ)": [-18.7, -14.3, -11.4], "ωB97M-V": [-19.5, -15.1, -12.5], "spread": [5.6, 4.5, 4.2]}}}, "inhibitor_on_the_clean_surfaces": {"Cu(111)": {"cell": "0.88 nm², 64 atoms before the gas, 4×4 k-points and 510 eV", "doubts": ["Some of these results are doubtful; see the notes after them."], "whole_molecule": {"held_by": "no bond or hydrogen bond, going by distances", "shortest_distances_Å": {"its H to the face's Cu": 2.3}, "bader_charge_of_the_bound_molecule_e": -0.06, "binding_energy_eV": {"r²SCAN+rVV10": -0.82, "rev-vdW-DF2": -0.64, "optB88-vdW": -0.86, "spread": "0.22 eV (27%)"}, "vibrations": "calculated", "desorption": {"log10_prefactor_per_second_at_250_C": 16.3, "log10_rate_constant_per_second": {"r²SCAN+rVV10": [7.1, 8.9, 10.0], "rev-vdW-DF2": [9.2, 10.6, 11.5], "optB88-vdW": [6.6, 8.5, 9.7], "spread": [2.6, 2.1, 1.8]}}}, "fastest_reaction_by_r²SCAN+rVV10_at_250_C": {"equation": "SiMe₃(NHSiMe₃) → C₆H₁₈NSi₂* + H*, by C–H scission", "doubts": ["Some of these results are doubtful; see the notes after them."], "sort": "scission of one of its C–H bonds", "lengths_at_its_top_Å": {"C–H, parting": 1.76}, "bader_charge_of_the_gas's_atoms_at_its_end_e": -0.68, "barrier_eV": {"r²SCAN+rVV10": 1.28, "rev-vdW-DF2": 1.38, "optB88-vdW": 1.48, "spread": "0.20 eV (16%)"}, "top_eV": {"r²SCAN+rVV10": 0.46, "rev-vdW-DF2": 0.75, "optB88-vdW": 0.63, "spread": "0.29 eV (63%)"}, "reaction_energy_eV": {"r²SCAN+rVV10": -0.51, "rev-vdW-DF2": -0.04, "optB88-vdW": -0.12, "spread": "0.47 eV (92%)"}, "vibrations": "calculated", "log10_prefactor_per_second_at_250_C": 11.5, "notes_on_the_results": {"doubts": ["By r²SCAN+rVV10 at 250 °C its H could return within a second, so its rate holds only if that H is carried off.", "On its path the molecule comes near its periodic image, so the values include that contact."]}}, "log10_rate_of_the_fastest_reaction_per_site_per_second": {"r²SCAN+rVV10": [-3.8, -3.0, -2.5], "rev-vdW-DF2": [-7.2, -5.8, -4.8], "optB88-vdW": [-5.8, -4.6, -3.8], "spread": [3.4, 2.8, 2.3]}, "other_reactions": [{"equation": "SiMe₃(NHSiMe₃) → SiMe₃* + NHSiMe₃*", "doubts": ["Some of these results are doubtful; see the notes after them."], "r²SCAN+rVV10": {"reaction_energy_eV": -0.6}, "notes_on_the_results": {"doubts": ["On its path the molecule comes near its periodic image, so the values include that contact."]}}, {"equation": "SiMe₃(NHSiMe₃) → hmds* + H*, by N–H scission", "doubts": ["Some of these results are doubtful; see the notes after them."], "r²SCAN+rVV10": {"top_eV": 0.9, "reaction_energy_eV": 0.11}, "notes_on_the_results": {"doubts": ["On its path the molecule comes near its periodic image, so the values include that contact.", "Its reaction energy is that of a lower form of the product, to which no way was calculated."]}}], "notes_on_the_results": {"doubts": ["The bound molecule comes within 2.8 Å of its periodic image, so its energy includes that contact."]}}, "SiOCH": {"cell": "1.45 nm², 109 atoms before the gas, 1×1 k-points and 540 eV", "whole_molecule": {"held_by": "1 hydrogen bond between its N and the face's H", "shortest_distances_Å": {"its N to the face's H": 1.75}, "bader_charge_of_the_bound_molecule_e": 0.07, "binding_energy_eV": {"r²SCAN+rVV10": -0.98, "rev-vdW-DF2": -0.95, "optB88-vdW": -1.25, "HSE06-D3(BJ)": -1.14, "ωB97M-V": -1.0, "spread": "0.30 eV (31%)"}, "vibrations": "calculated", "desorption": {"log10_prefactor_per_second_at_250_C": 18.8, "log10_rate_constant_per_second": {"r²SCAN+rVV10": [8.3, 10.4, 11.7], "rev-vdW-DF2": [8.6, 10.6, 11.9], "optB88-vdW": [5.1, 7.7, 9.5], "HSE06-D3(BJ)": [6.4, 8.8, 10.4], "ωB97M-V": [8.0, 10.1, 11.5], "spread": [3.5, 2.9, 2.4]}}}, "fastest_reaction_by_r²SCAN+rVV10_at_250_C": {"equation": "O–H* + SiMe₃(NHSiMe₃) → O–SiMe₃* + SiMe₃(NH₂)", "sort": "exchange of its NHSiMe₃ with the face's O–H", "lengths_at_its_top_Å": {"O–H, parting": 1.72, "H–N, forming": 1.04, "Si–O, forming": 2.25}, "barrier_eV": {"r²SCAN+rVV10": 0.82, "rev-vdW-DF2": 0.75, "optB88-vdW": 0.74, "HSE06-D3(BJ)": 0.84, "ωB97M-V": 0.78, "spread": "0.10 eV (12%)"}, "top_eV": {"r²SCAN+rVV10": -0.16, "rev-vdW-DF2": -0.2, "optB88-vdW": -0.51, "HSE06-D3(BJ)": -0.29, "ωB97M-V": -0.22, "spread": "0.35 eV (219%)"}, "reaction_energy_with_the_by_product_in_the_gas_eV": {"r²SCAN+rVV10": -0.82, "rev-vdW-DF2": -0.8, "optB88-vdW": -0.92, "HSE06-D3(BJ)": -0.88, "ωB97M-V": -0.84, "spread": "0.12 eV (15%)"}, "desorption_barrier_of_the_by_product_eV": {"r²SCAN+rVV10": 0.44, "rev-vdW-DF2": 0.37, "optB88-vdW": 0.6, "HSE06-D3(BJ)": 0.55, "ωB97M-V": 0.5, "spread": "0.23 eV (52%)"}, "vibrations": "calculated", "log10_prefactor_per_second_at_250_C": 11.6}, "log10_rate_of_the_fastest_reaction_per_site_per_second": {"r²SCAN+rVV10": [-1.6, -1.8, -1.8], "rev-vdW-DF2": [-1.1, -1.3, -1.5], "optB88-vdW": [2.1, 1.6, 1.0], "HSE06-D3(BJ)": [0.0, -0.4, -0.7], "ωB97M-V": [-0.8, -1.1, -1.3], "spread": [3.7, 3.4, 2.8]}, "other_reactions": [{"equation": "SiMe₃(NHSiMe₃) → hmds* + H*, by N–H scission, opening one of the face's Si–O bonds", "doubts": ["Some of these results are doubtful; see the notes after them."], "r²SCAN+rVV10": {"reaction_energy_eV": 1.0}, "notes_on_the_results": {"doubts": ["At 250 °C its product mostly falls back.", "A stretch of its way has no located saddle, and a higher one may lie there.", "Its saddle is very loose, or another motion's."]}}]}}, "inhibitor_layers": {"Cu(111)": {"form": "a layer of Si₂C₆H₁₈N from SiMe₃(NHSiMe₃), held by C–Cu bonds (SiMe₃(NHSiMe₃) → Si₂C₆H₁₈N* + ½ H₂)", "molecules_in_the_cell": 4, "molecules_per_nm2": 2.7, "height_Å": 8.0, "bonds_to_the_face": {"C–Cu": {"for_each_molecule": 2.8, "mean_Å": 2.22}}, "share_of_the_face_hidden_from_above": 0.99, "widest_opening_from_above_Å": 0.6, "widest_opening_with_one_missing_Å": 4.8, "energy_of_adding_the_first_eV": {"r²SCAN+rVV10": -0.26, "rev-vdW-DF2": 0.14, "optB88-vdW": 0.06, "spread": "0.40 eV (154%)"}, "notes_on_the_results": {"doubts": ["By r²SCAN+rVV10 this form wouldn't be taken up in 100 s at 100 Pa and then stay for a second, between 100 and 300 °C, so the layer may not form.", "At 200 °C, with the inhibitor at 100 Pa and what it gives off at 0.1 Pa, this layer's free energy is about 1.7 eV a cell above that of the clean face, by r²SCAN+rVV10 and a lone molecule's thermal terms. So it would fill only with more of the inhibitor, or less of that gas."]}}, "SiOCH": {"form": "a layer of SiC₃H₉ from SiMe₃(NHSiMe₃), held by Si–O bonds, in place of some of the face's H (SiMe₃(NHSiMe₃) + H* → SiC₃H₉* + SiC₃H₁₁N)", "doubts": ["Some of these results are doubtful; see the notes after them."], "molecules_in_the_cell": 1, "molecules_per_nm2": 0.7, "height_Å": 3.5, "bonds_to_the_face": {"Si–O": {"for_each_molecule": 1.0, "mean_Å": 1.66}}, "share_of_the_face_hidden_from_above": 0.22, "widest_opening_from_above_Å": 10.0, "face's_protons_left_in_the_cell": {"O–H": 1}, "energy_of_adding_the_first_eV": {"r²SCAN+rVV10": -0.82, "rev-vdW-DF2": -0.8, "optB88-vdW": -0.92, "HSE06-D3(BJ)": -0.89, "ωB97M-V": -0.84, "spread": "0.12 eV (15%)"}, "loss_by_H₂": {"equation": "C₃H₉Si* + H₂ → C₃H₁₀Si + H*", "top_eV": {"r²SCAN+rVV10": 2.55, "rev-vdW-DF2": 2.5, "optB88-vdW": 2.53, "HSE06-D3(BJ)": 2.56, "ωB97M-V": 2.67, "spread": "0.17 eV (7%)"}, "reaction_energy_with_the_by_product_in_the_gas_eV": {"r²SCAN+rVV10": 1.37, "rev-vdW-DF2": 1.33, "optB88-vdW": 1.5, "HSE06-D3(BJ)": 1.37, "ωB97M-V": 1.38, "spread": "0.17 eV (12%)"}, "vibrations": "calculated", "log10_rate_per_molecule_per_second": {"r²SCAN+rVV10": [-27.2, -21.3, -17.3], "rev-vdW-DF2": [-26.5, -20.8, -16.8], "optB88-vdW": [-26.9, -21.1, -17.1], "HSE06-D3(BJ)": [-27.3, -21.3, -17.3], "ωB97M-V": [-28.6, -22.4, -18.2], "spread": [2.1, 1.6, 1.4]}}, "notes_on_the_results": {"doubts": ["The layer that we call full hides 22% of the face, not counting the face's own groups, and has an opening 10.0 Å wide. One more molecule can be added, and only our criterion on its energy stops the layer there."]}}}, "precursor_on_a_full_layer": {"Cu(111)": "It wasn't calculated, since this layer isn't shown to stay at any of these temperatures, by any of the methods.", "SiOCH": {"cell": "1.45 nm², with 121 atoms in the slab and its layer, 1×1 k-points and a cutoff of 540 eV", "whole_molecule": {"held_by": "no bond or hydrogen bond, going by distances", "shortest_distances_Å": {"its H to the face's O": 2.51}, "height_of_its_Ru_above_the_undisturbed_layer's_highest_heavy_atom_Å": 0.0, "bader_charge_of_the_bound_molecule_e": 0.01, "binding_energy_eV": {"r²SCAN+rVV10": -0.72, "rev-vdW-DF2": -0.65, "optB88-vdW": -0.97, "HSE06-D3(BJ)": -0.84, "ωB97M-V": -0.83, "spread": "0.32 eV (44%)"}, "vibrations": "estimated", "desorption": {"log10_prefactor_per_second_at_250_C": 18.2, "log10_rate_constant_per_second": {"r²SCAN+rVV10": [11.0, 12.4, "at once"], "rev-vdW-DF2": [11.9, "at once", "at once"], "optB88-vdW": [8.0, 10.0, 11.3], "HSE06-D3(BJ)": [9.5, 11.2, 12.3], "ωB97M-V": [9.6, 11.3, 12.4], "spread": [3.9, null, null]}}}, "fastest_reaction_by_r²SCAN+rVV10_at_250_C": {"equation": "O–H* + Ru(EtCp)₂ → O–Ru(EtCp)* + EtCpH", "sort": "exchange of its EtCp with the face's O–H", "lengths_at_its_top_Å": {"O–H, parting": 1.26, "H–C, forming": 1.35, "Ru–O, forming": 2.15}, "barrier_eV": {"r²SCAN+rVV10": 2.48, "rev-vdW-DF2": 2.46, "optB88-vdW": 2.28, "HSE06-D3(BJ)": 2.69, "ωB97M-V": 2.78, "spread": "0.50 eV (20%)"}, "reaction_energy_with_the_by_product_in_the_gas_eV": {"r²SCAN+rVV10": 2.53, "rev-vdW-DF2": 2.55, "optB88-vdW": 2.17, "HSE06-D3(BJ)": 2.53, "ωB97M-V": 2.53, "spread": "0.38 eV (15%)"}, "desorption_barrier_of_the_by_product_eV": {"r²SCAN+rVV10": 1.6, "rev-vdW-DF2": 1.57, "optB88-vdW": 1.71, "HSE06-D3(BJ)": 1.43, "ωB97M-V": 1.48, "spread": "0.28 eV (18%)"}, "vibrations": "estimated", "log10_prefactor_per_second_at_250_C": 12.6}, "log10_rate_of_the_fastest_reaction_per_site_per_second": {"r²SCAN+rVV10": [-25.8, -20.1, -16.3], "rev-vdW-DF2": [-26.0, -20.3, -16.6], "optB88-vdW": [-21.2, -16.5, -13.3], "HSE06-D3(BJ)": [-25.7, -20.1, -16.6], "ωB97M-V": [-25.7, -20.4, -17.2], "spread": [4.8, 3.9, 3.9]}}}, "precursor_on_a_layer_with_one_molecule_missing": {"Cu(111)": "It wasn't calculated, since this layer isn't shown to stay at any of these temperatures, by any of the methods.", "SiOCH": "The cell holds one molecule, so this is the clean surface."}, "comparison": {"about": "These are calculated steps on ideal slabs, and no forecast of whether or where a film grows, even where the methods agree. A rule that we built on such steps called 22 of 50 published cases of selective deposition rightly (44%), where always saying “no selectivity” gets 25. What follows comes from the same states as the rates above. The precursor's uptake is how often an empty site gains it for at least a second. Where the bound molecule stays that long, every collision is assumed to count, less any that a calculated saddle before that state turns back. Otherwise it's the collisions times the chance of its likeliest reaction that leaves its central atom there. It has a range where a product can fall back or carry that atom off, or where the whole molecule, if it ignored its neighbours, would fill most sites but leaves within a second, as the further step that uses that state up takes a second or no time. Where r²SCAN+rVV10 has a by-product leave within that second, its calculated exit is the further step, and gives no range. By our own criterion the inhibitor stays where a lone molecule takes the layer's form within 100 s at 100 Pa, and then can't return to the gas within a second. A form that loses an H to a metal, or an acidic one to a bare metallic nitride's N or a metal's adsorbed O (whose hop to the metal is assumed), stays instead unless it's over 0.2 eV uphill in free energy, with that H adsorbed or gone as H₂ at 0.1 Pa, and always where we lack the H's energy. The layer is then taken to be complete, unless heat removes one of its molecules, or takes one over the top of a scission on a metal (other than a β hydrogen's), within a second, which may only thin it, and the precursor then has no rate. Nor has it where a form that wouldn't last crosses such a top, or loses one of two fragments other than H, sooner than it returns to the gas. Otherwise, where no form stays the surface is taken to be clean, though a few molecules may still break there, and where only another form does, whose layer wasn't calculated, the precursor has no rate. A layer is full by our own cut-off on what a further molecule gains, and a missing molecule's site is as it was before the inhibitor came. Further bonds, cross-links and reactions of a molecule's leftover ligands are left out, and only a few sorts of loss were searched. A form that has given off a by-product is assumed not to return, though on a hydroxylated oxide it might, by taking a neighbouring OH's proton.", "the_inhibitor's_fate": {"Cu(111)": {"r²SCAN+rVV10": ["doesn't stay", "doesn't stay", "doesn't stay"], "rev-vdW-DF2": ["doesn't stay", "doesn't stay", "doesn't stay"], "optB88-vdW": ["doesn't stay", "doesn't stay", "doesn't stay"]}, "SiOCH": {"note": "These leave out its decomposition, which has no calculated rate.", "r²SCAN+rVV10": ["stays", "stays", "stays"], "rev-vdW-DF2": ["stays", "stays", "stays"], "optB88-vdW": ["stays", "stays", "stays"], "HSE06-D3(BJ)": ["stays", "stays", "stays"], "ωB97M-V": ["stays", "stays", "stays"]}}, "log10_of_the_precursor's_uptake_on_Cu(111)_over_that_on_SiOCH": {"without the inhibitor": {"r²SCAN+rVV10": ["16.4 to 22.8", 15.8, 12.6], "rev-vdW-DF2": ["12.1 to 15.0", 11.2, 8.9], "optB88-vdW": ["9.4 to 18.1", 9.8, 7.6], "spread": [7.8, 6.0, 5.0]}}, "at_250_C": {"the inhibitor": "By r²SCAN+rVV10, on Cu(111) the inhibitor doesn't stay, and on SiOCH it stays. On SiOCH one more molecule would still lower the free energy, by about 0.3 eV, so a real layer may be denser, and may block better. On SiOCH the layer that we call full hides only 22% of the face, not counting any groups of the face's own. On SiOCH no rate is given for the layer's loss by heat.", "without the inhibitor": "By r²SCAN+rVV10, on Cu(111) the precursor is taken up by reacting (Ru(EtCp)₂ → C₁₄H₁₇Ru* + H*, by C–H scission), at about 10^1 s⁻¹. On Cu(111) that holds only if the H that it loses doesn't return. On SiOCH the precursor is taken up by reacting (O–H* + Ru(EtCp)₂ → O–Ru(EtCp)* + EtCpH), at under 10^-10 s⁻¹. On SiOCH part of that reaction's way has no calculated top, so the rate may be too high. Its calculated uptake is at least tenfold faster on Cu(111) by all 3 methods."}}, "run_times": {"about": "Measured hours of all the calculations that this pair draws on, most of which other records share. A card is a GPU.", "programs": ["dft", "dft", "PET-MAD-S 1.6.0", "simple-dftd3 1.7"], "r²SCAN+rVV10": {"core_hours": 1152.34, "card_hours": 0.04}, "rev-vdW-DF2": {"core_hours": 70.15}, "optB88-vdW": {"core_hours": 64.74}, "HSE06-D3(BJ)": {"core_hours": 5.03, "card_hours": 0.14}, "ωB97M-V": {"core_hours": 15.08, "card_hours": 0.28}, "searches, and other runs": {"core_hours": 398.14, "card_hours": 0.17}}}